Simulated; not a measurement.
{"formula": "W3MoSe4S4", "space_group": "P3m1", "property": "spin–orbit splittings at the band edges", "method": {"name": "r²SCAN with spin–orbit coupling", "program": "The DFT code for the states' shares on the atoms", "known_error": "In our tests on 11 semiconductors with no atom heavier than tellurium, r²SCAN's split-off energies were typically 5% under the measured ones (in Carrier and Wei, arXiv:cond-mat/0403409), while its gaps are usually too narrow, and its spin splittings have had only one test against measurement (Sakano et al., arXiv:1205.3005)."}, "notes": ["The bands, and so the gap, were made self-consistent with spin–orbit coupling, with no atom moved.", "The remaining notes are on the crystal's structure and ground state.", "With spin–orbit coupling a gap in r²SCAN+rVV10 is usually too narrow, so it needn't be nearer the real one than the gap without."], "caution": "The crystal's structure or ground state is in some doubt; see the notes after the results.", "structure": {"cell": {"a": 3.232, "c": 25.643}, "sites": [["W", "1a", 0, 0, 0], ["W", "1a", 0, 0, 0.4918], ["W", "1b", "1/3", "2/3", 0.2501], ["Mo", "1b", "1/3", "2/3", 0.7416], ["Se", "1a", 0, 0, 0.6759], ["Se", "1a", 0, 0, 0.8072], ["Se", "1b", "1/3", "2/3", 0.0659], ["Se", "1b", "1/3", "2/3", 0.9341], ["S", "1a", 0, 0, 0.1899], ["S", "1a", 0, 0, 0.3102], ["S", "1b", "1/3", "2/3", 0.4316], ["S", "1b", "1/3", "2/3", 0.5519]], "relaxed_in": "r²SCAN+rVV10", "starting_structure": "a calculated one from the Alexandria database"}, "values": {"r²SCAN_gap_without_the_coupling_eV": 0.88, "r²SCAN_gap_with_the_coupling_eV": 0.73, "valence_top_at": "K", "conduction_bottom_at": "K", "valence_spin_splitting_meV": 460, "conduction_spin_splitting_meV": 21}, "ground_state": {"method": "r²SCAN+rVV10", "program": "dft", "energy_above_hull_meV_per_atom": 14, "magnetic_order": "none"}, "notes_on_the_results": {"notes": ["Without the coupling, neither edge is a threefold level that lies clear of the other bands, so no split-off energy is given.", "Spins at the valence edge: the band's two branches lie 462 meV apart, with their spins along [0 0 1]. The second branch is taken as the nearest level with an opposed spin that has over half in common with the edge (here 88%). That is the sum, over the atoms, of the smaller of the two states' shares on each, from a further run that projected them on atomic orbitals. A nearer level with an opposed spin lies 309 meV lower than the edge, but has only 13% in common with it by their shares on the atoms, and so is taken as another band's. The splitting includes any repulsion from that band. The edge is a valley away from the k-points at which time reversal makes them meet, so it has no linear coefficient.", "Spins at the conduction edge: the band's two branches lie 21 meV apart, with their spins along [0 0 1]. The second branch is taken as the nearest level with an opposed spin that has over half in common with the edge (here 99%). That is the sum, over the atoms, of the smaller of the two states' shares on each, from a further run that projected them on atomic orbitals. A nearer level with an opposed spin lies 2.4 meV higher than the edge, but has under 1% in common with it by their shares on the atoms, and so is taken as another band's. The splitting includes any repulsion from that band. The edge is a valley away from the k-points at which time reversal makes them meet, so it has no linear coefficient.", "The remaining notes are on the crystal's structure and ground state.", "The crystal's relaxation moved far from the starting structure.", "At its size, the gap in r²SCAN+rVV10 is typically 20 to 40% too narrow, by our tests, and can be under half the real one."]}, "run_times": {"this_property": ["r²SCAN single point, 2 runs (12 atoms): 8 s (49 k-points) and 17 s (225 k-points) on 4 vCPUs (AMD EPYC).", "r²SCAN single point with band energies (12 atoms, 144 k-points, bands at 122 k-points): 20 s on 16 vCPUs (AMD EPYC).", "r²SCAN single point with band energies (12 atoms, 144 k-points, bands at 21 k-points): 25 s on 4 vCPUs (AMD EPYC).", "r²SCAN+SOC single point with band energies (12 atoms, 144 k-points, with a search for the band edges over many further k-points): 58 s on 16 vCPUs (AMD EPYC).", "r²SCAN+SOC single point with band energies (12 atoms, 144 k-points, bands at 3 k-points): 3.9 min on 4 vCPUs (Intel Xeon).", "Together these used 40 vCPU-minutes."]}}